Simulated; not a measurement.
{"formula": "C9H14ClNO4", "space_group": "P-1", "property": "band gap under pressure", "method": {"name": "r²SCAN+rVV10, from cells of slightly less and more volume with the shape and atoms relaxed, at 0 K", "program": "dft", "known_error": "In our tests of r²SCAN on nine mostly stiff crystals without moments, the gap's dE/d ln V was on average 1.0 eV from the measured one and its dE/dP 7 meV per GPa, though a soft crystal's error per GPa can be many times that."}, "notes": ["Its molecules, chains or layers are only weakly bound to one another, so the modulus, and any slope per GPa, is rough.", "The remaining notes are on the crystal's structure and ground state.", "In a crystal of molecules, the gap in r²SCAN+rVV10 was typically 35 to 45% narrower than by G₀W₀ in our tests."], "caution": "Some of these results are doubtful; see the notes after them.", "structure": {"cell": {"a": 7.044, "b": 8.353, "c": 8.94, "alpha": 89.18, "beta": 75.88, "gamma": 86.26}, "sites": [["C", "2i", 0.1901, 0.022, 0.2446], ["C", "2i", 0.2189, 0.1385, 0.3619], ["C", "2i", 0.2185, 0.3028, 0.3323], ["C", "2i", 0.2516, 0.0873, 0.5029], ["C", "2i", 0.2499, 0.4159, 0.4352], ["C", "2i", 0.2479, 0.5921, 0.4], ["C", "2i", 0.2829, 0.1953, 0.6108], ["C", "2i", 0.2815, 0.3584, 0.5749], ["C", "2i", 0.3154, 0.1363, 0.7623], ["H", "2i", 0.0487, 0.0455, 0.2157], ["H", "2i", 0.0621, 0.3098, 0.164], ["H", "2i", 0.1054, 0.6386, 0.3839], ["H", "2i", 0.176, 0.14, 0.8499], ["H", "2i", 0.1946, 0.8997, 0.2877], ["H", "2i", 0.1688, 0.4783, 0.1731], ["H", "2i", 0.2546, 0.9598, 0.5285], ["H", "2i", 0.2789, 0.6581, 0.4946], ["H", "2i", 0.3068, 0.4436, 0.6571], ["H", "2i", 0.3046, 0.0271, 0.1376], ["H", "2i", 0.3063, 0.3189, 0.0951], ["H", "2i", 0.3767, 0.0127, 0.7537], ["H", "2i", 0.3585, 0.6178, 0.2951], ["H", "2i", 0.413, 0.211, 0.804], ["O", "2i", 0.119, 0.6686, 0.0637], ["O", "2i", 0.2026, 0.7378, 0.7996], ["O", "2i", 0.3727, 0.5172, 0.8901], ["O", "2i", 0.4226, 0.782, 0.9555], ["N", "2i", 0.1872, 0.3556, 0.1825], ["Cl", "2i", 0.2807, 0.6762, 0.927]], "relaxed_in": "r²SCAN+rVV10", "starting_structure": "a measured one from the Crystallography Open Database"}, "values": {"gap_slope_with_pressure_meV_per_GPa": 20.3, "gap_slope_with_log_volume_eV": -0.24, "least_direct_gap_slope_with_log_volume_eV": 0.02, "hydrostatic_bulk_modulus_GPa": 11.7}, "ground_state": {"method": "r²SCAN+rVV10", "program": "dft", "energy_above_hull_meV_per_atom": 435, "band_gap_eV": 4.66, "magnetic_order": "none"}, "notes_on_the_results": {"notes": ["With 2% less and more volume (steps of 0.02 in ln V), and the shape and atoms relaxed, the pressure changes by +0.25 and −0.22 GPa, which is a bulk modulus of 11.7 GPa. Each 1% of volume changes a by 0.23%, b by 0.30% and c by 0.39%, and the angles too.", "The r²SCAN+rVV10 gap changes by +7 meV when squeezed and by −2 meV when stretched, so dE/d ln V is −0.24 eV and dE/dP is 20.3 meV per GPa. The two sides differ, so that slope is rough.", "The least direct gap changes by 0 meV when squeezed and by +1 meV when stretched, so its dE/d ln V is 0.02 eV and its dE/dP is −2.0 meV per GPa.", "A slope of under 1 eV in the volume is within the method's error, so even its sign is unsure.", "The remaining notes are on the crystal's structure and ground state.", "Its volume ends 7% smaller than in the measured structure from which it began. The calculation leaves out thermal and zero-point expansion."]}, "run_times": {"this_property": ["r²SCAN+rVV10 relaxation in a fixed cell, 11 runs (58 atoms, 90 k-points): from 27 s (1 step) to 2.8 min (9 steps) on 16 vCPUs (Intel Xeon), summing to 19 min.", "r²SCAN+rVV10 single point with band energies, 3 runs (58 atoms, 24 k-points): from 28 s (bands at 63 k-points) to 70 s (bands at 81 k-points) on 16 vCPUs (Intel Xeon), summing to 2.1 min.", "Together these used 5.5 vCPU-hours."]}}